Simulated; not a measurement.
{"property": "migration barrier, by several methods", "host": "Al2O3", "host_structure": "θ-phase", "defect": "interstitial P", "charge": 5, "unpaired_electrons": 0, "definition": "The highest point of the lowest path that was found on which the guest can travel without end in at least one direction, counted from the defect's lowest form (a form is a relaxed local minimum), at a fixed charge and spin. As for diffusion in equilibrium, the path needn't pass through that form, though a guest that starts there has to get out of it first. The guest may take a host atom's site while that atom stays beside it (within 3.3 Å for the lowest form, unless the path has a lower one, and about 4.7 Å on the way, or 0.3 Å more in the larger cell). It leaves out the energy to form the defect, and any trapping at others. That path is r²SCAN's, for travel along [0 1 0]. A rough first look in r²SCAN tried the charges +5, +3, +1 and −1. This one was taken as the lowest of those over part of the gap. It needn't be the stable one at a given Fermi level.", "in_every_method": "The structures are r²SCAN's, in fixed supercells on the host's r²SCAN lattice, and the other methods' values are at those. A method shares the doubts of those that it builds on. There is no zero-point, thermal or spin–orbit term, and the two functionals have no added dispersion term. The values are for supercells with no spin polarisation, and a state with opposite moments on two parts of the defect can be lower. A charged cell has a uniform background, and no correction, which would nearly cancel in a barrier.", "check_against_measurements": "The only measured barriers of interstitials in oxides were of H, Li and He in TiO₂, SnO₂ and In₂O₃. The methods agreed far better with each other than with those. The search can miss a lower form or path, which no later method would mend, and a measured barrier can include trapping or be along a harder direction.", "methods": [{"method": "r²SCAN", "program": "dft", "how": "Plane-wave PAW DFT, on the host's r²SCAN lattice, with the supercell fixed and all atoms free. Forms were relaxed from many starts and joined by climbing-image elastic bands, in r²SCAN at 420 eV, in 100 sites with one mean-value k-point. The search then went on from its low forms and hops in 240 sites with the Γ point. In all it took 216 relaxations and 205 bands in r²SCAN. r²SCAN's barrier is from single points on the deciding structures, at 520 eV with one mean-value k-point. Those runs were made earlier, and aren't among the times below.", "known_error": "It missed 5 measured barriers in oxides by 0.42 eV on average (at worst 1.16 too low).", "doubts": ["Some of these results are doubtful; see the notes after them."], "barrier_eV": 2.92, "notes_on_the_results": {"doubts": ["r²SCAN's barrier changed by +0.41 eV from the smaller supercell to the larger, so it may not be converged in the cell's size.", "In r²SCAN a form with the displaced host atom further from the guest, or the host further rearranged, lies up to 0.6 eV below the lowest compact form. It isn't the zero here, so the barrier may be too low by that much, or the defect may break up before it travels."]}}, {"method": "HSE06", "program": "dft", "how": "r²SCAN's value, plus the change from r²SCAN to HSE06 in self-consistent single points, in 100 sites at 520 eV with one mean-value k-point.", "known_error": "It missed 5 measured barriers in oxides by 0.44 eV on average (at worst 1.17 too low).", "doubts": ["Some of these results are doubtful; see the notes after them."], "barrier_eV": 2.86, "notes_on_the_results": {"doubts": ["r²SCAN's value in the smaller cell, where this and the later corrections are taken, differs from the larger cell's by 0.35 eV."]}}, {"method": "RPA+ on r²SCAN's orbitals", "program": "dft", "how": "r²SCAN's value, plus the change from r²SCAN to exact exchange with random-phase correlation and a local short-range correction, evaluated once on r²SCAN's orbitals. That is for the whole cell of 100 sites at 500 eV, without the cores' correlation, at the one k-point (½, ½, 0).", "known_error": "It missed 5 measured barriers in oxides by 0.47 eV on average (at worst 1.16 too low). Another k-point moved its change by up to 0.24 eV in a test with a small gap, and by 0.03 or less in four others.", "barrier_eV": 3.02, "each_run_with_its_scf": ["10.6 minutes on 32 vCPUs, with 18 GiB", "10.5 minutes on 32 vCPUs, with 18 GiB"]}, {"method": "RPA+ on HSE06's orbitals", "program": "dft", "how": "HSE06's value, plus the change from HSE06 to exact exchange with random-phase correlation and a local short-range correction, evaluated once on HSE06's orbitals. That is for the whole cell of 100 sites at 500 eV, without the cores' correlation, at the one k-point (½, ½, 0).", "known_error": "It missed 5 measured barriers in oxides by 0.47 eV on average (at worst 1.16 too low). Other k-points moved its change by up to 0.05 eV in five hops in Si and Ge.", "barrier_eV": 3.0, "each_run_with_its_scf": ["14.0 minutes on 32 vCPUs, with 28 GiB", "11.4 minutes on 32 vCPUs, with 28 GiB"]}, {"method": "CCSD(T) embedded in RPA+", "program": "dft", "how": "The value in RPA+ on HSE06's orbitals, plus the change when coupled cluster with singles, doubles and perturbative triples replaces it for a region around the defect, in the same cell and at the same k-point. It keeps about 8 to 11 virtual natural orbitals for each occupied one, with an MP2 correction for more. The rest of the crystal stays in RPA+.", "known_error": "It missed 5 measured barriers in oxides by 0.46 eV on average (at worst 1.13 too low). A larger region or more virtual orbitals moved it by up to 0.03 eV in five simple closed-shell hops.", "why_null": "It wasn't run, since a region of whole shells, with all the nearest neighbours of the atoms that change, would have over about 48 occupied orbitals, the limit that was set for these machines' memory.", "barrier_eV": null}], "structures": {"about": "r²SCAN's places in the smaller cell, in Å, of the atoms near the change, at the minimum and then at the saddle, where like atoms are paired by nearness. The saddle needn't lie beside the minimum, so the arrows needn't show a single hop, and an atom's periodic image may be nearer to the guest than the place that is shown.", "unit_cell_ang": [[11.807, 0.0, 0.0], [0.0, 2.909, 0.0], [-1.365, 0.0, 5.451]], "supercell_ang": [[4.539, -7.273, 5.451], [-4.539, -7.273, -5.451], [2.729, 0.0, -10.903]], "atoms": ["P 0.00 0.00 0.00 → -1.01 -0.98 -0.12", "Al -0.99 3.67 -0.09 → -0.03 2.68 0.04", "Al 2.69 0.00 -2.20 → 3.51 -0.63 -2.05", "Al 3.58 3.18 -2.02 → 2.66 2.67 -2.18", "Al 1.29 2.74 -1.05 → 1.25 0.05 -1.01", "O -1.16 -0.05 1.04 → -1.38 -0.11 1.10", "O -0.44 -0.04 -1.49 → -0.55 -0.22 -1.48", "O 0.90 1.25 0.22 → 1.00 1.28 0.26", "O 0.82 -1.32 0.26 → 0.54 -1.43 0.12", "O -2.83 -1.56 -0.51 → -2.51 -1.38 -0.64", "O 3.99 -0.12 -3.47 → 4.05 -0.08 -3.58", "O 4.09 2.78 -3.60 → 4.00 2.81 -3.44", "O -1.43 2.78 1.34 → -1.34 2.82 1.29", "O 2.99 2.76 -0.41 → 3.15 2.73 -0.49", "O 3.13 -0.07 -0.48 → 2.97 -0.19 -0.43", "O 1.98 4.10 -2.31 → 1.77 4.16 -2.51", "O 1.72 -1.47 -2.48 → 1.82 -1.43 -2.33", "O -0.40 2.91 -1.65 → -0.46 2.76 -1.68", "O 0.86 4.12 0.19 → 0.93 4.16 0.32", "O 1.66 1.45 -2.32 → 1.62 1.22 -2.35", "O -2.70 4.13 -0.55 → -2.86 4.29 -0.51", "O 5.18 4.14 -1.67 → 5.49 4.24 -1.76", "O 5.48 -1.55 -1.74 → 5.18 -1.44 -1.67", "O -1.27 -2.98 1.29 → -1.30 -2.69 0.96", "O -1.24 5.45 1.04 → -1.29 5.70 1.28", "Al 0.19 5.82 0.00 → 0.01 5.62 0.02", "Al -0.03 -2.94 0.01 → 0.10 -3.19 -0.08", "O 5.35 1.45 -1.70 → 5.39 1.24 -1.67", "Al 5.92 2.73 -3.02 → 5.76 2.68 -2.70", "Al 5.76 -0.04 -2.76 → 5.90 -0.07 -2.98", "Al -3.28 2.70 0.75 → -3.17 2.86 0.62", "Al 2.65 -2.95 -2.22 → 2.59 -3.08 -2.20", "O -0.30 5.66 -1.68 → -0.39 5.67 -1.67", "Al -3.20 -0.12 0.59 → -3.31 0.06 0.76", "O -0.39 -2.98 -1.68 → -0.33 -3.02 -1.75", "Al 2.84 1.27 0.78 → 2.77 1.40 0.77", "Al -0.10 1.39 -2.93 → -0.12 1.47 -2.96", "Al 2.70 5.75 -2.18 → 2.67 5.64 -2.22", "O 3.92 -2.99 -3.49 → 3.90 -2.95 -3.43", "Al -0.08 4.32 -2.95 → -0.08 4.23 -2.75", "Al 2.74 4.30 0.81 → 2.77 4.21 0.57", "Al -1.50 4.23 2.67 → -1.51 4.28 2.57", "O 3.02 -2.94 -0.50 → 2.89 -2.96 -0.46", "Al -1.51 -1.62 2.65 → -1.50 -1.54 2.71", "Al -0.07 -1.59 -2.83 → -0.05 -1.66 -3.01", "O 4.00 5.74 -3.46 → 3.97 5.73 -3.51", "Al 2.85 -1.51 0.63 → 2.89 -1.62 0.83", "O -2.87 1.35 -0.48 → -2.88 1.38 -0.47", "O 3.03 5.70 -0.43 → 3.12 5.68 -0.53", "Al 4.11 -1.56 -4.80 → 4.11 -1.52 -4.90", "Al -3.13 -3.04 0.55 → -3.18 -3.08 0.72", "O 0.35 1.31 2.91 → 0.33 1.42 2.92", "Al -3.23 4.23 -2.26 → -3.29 4.28 -2.21", "Al -3.29 -1.56 -2.19 → -3.21 -1.53 -2.36", "O 2.28 1.31 -5.10 → 2.28 1.41 -5.11", "Al 5.84 4.24 0.04 → 5.90 4.26 -0.03", "O 0.07 -0.10 -4.12 → 0.07 -0.11 -4.12", "Al 5.90 -1.57 -0.03 → 5.86 -1.54 0.02", "Al -1.48 1.40 2.68 → -1.49 1.49 2.73"]}, "run_times": ["r²SCAN single point, in the DFT code, 2 runs (101 atoms): 8 s each on 16 vCPUs (AMD EPYC).", "HSE06 single point, in the DFT code, 2 runs (101 atoms): 32 to 33 s each on 16 vCPUs (AMD EPYC).", "RPA+ single point on r²SCAN's orbitals, in the DFT code, 2 runs (101 atoms): 632 to 635 s each on 32 vCPUs (AMD EPYC).", "RPA+ single point on HSE06's orbitals, in the DFT code, 2 runs (101 atoms): 687 to 842 s each on 32 vCPUs (AMD EPYC)."]}